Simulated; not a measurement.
{"formula": "ScMg2Sn2", "space_group": "Cmcm", "property": "electric field gradients and quadrupole couplings", "method": {"name": "r²SCAN", "program": "dft", "known_error": "In our tests on 74 crystals, 83 quadrupole couplings of various elements lay typically 10% from the measured ones, and within 25% four times in five, though small ones can be far off."}, "notes": ["The gradients are for atoms at rest. Vzz is the tensor's principal value of largest size. A coupling is the size of eQVzz/h, for the isotope's tabulated quadrupole moment Q (Stone, IAEA, INDC(NDS)-0833, 2021). A site's number counts its element's sites in the structure's order.", "Spin–orbit coupling is left out, which can move the gradients at and beside Sn. In our tests it moved some heavy elements' by next to nothing, and Bi's in Bi₂Se₃ by over half."], "caution": "Some of these results are doubtful; see the notes after them.", "values": {"sites": {"Sc": {"Vzz_1e21_V_per_m2": -0.22, "asymmetry": 0.1, "Vzz_axis": "along b", "isotope": "45Sc", "quadrupole_coupling_size_MHz": 1.15, "highest_NQR_line_MHz": 0.247}, "Mg1": {"Vzz_1e21_V_per_m2": 0.15, "asymmetry": 0.51, "isotope": "25Mg", "quadrupole_coupling_size_MHz": 0.714, "highest_NQR_line_MHz": 0.205}, "Mg2": {"Vzz_1e21_V_per_m2": -0.15, "asymmetry": 0.15, "isotope": "25Mg", "quadrupole_coupling_size_MHz": 0.731, "highest_NQR_line_MHz": 0.218}, "Sn1": {"Vzz_1e21_V_per_m2": 23.1, "asymmetry": 0.01}, "Sn2": {"Vzz_1e21_V_per_m2": -9.55, "asymmetry": 0.05}}}, "structure": {"cell": {"a": 4.331, "b": 24.293, "c": 4.324}, "sites": [["Sc", "4c", 0, 0.1544, 0.25], ["Mg", "4c", 0, 0.5483, 0.25], ["Mg", "4c", 0, 0.9523, 0.25], ["Sn", "4c", 0, 0.3684, 0.25], ["Sn", "4c", 0, 0.7495, 0.25]], "relaxed_in": "r²SCAN", "starting_structure": "a calculated one from the Alexandria database"}, "ground_state": {"method": "r²SCAN", "program": "dft", "energy_above_hull_meV_per_atom": 119, "magnetic_order": "none"}, "notes_on_the_results": {"notes": ["At Mg1, Mg2, Sn1 and Sn2, a coarser mesh of k-points may change the gradient by up to a quarter, or by 0.04 × 10²¹ V/m² where it is small."]}, "run_times": {"this_property": ["r²SCAN single point with electric field gradients, 2 runs (10 atoms): 13 s (810 k-points) and 22 s (1,760 k-points) on 16 vCPUs (AMD EPYC)."]}}